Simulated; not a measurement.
{"material": "Na5Sn2", "space_group": "R-3m (166)", "method": "Plane-wave PAW DFT in our DFT code, on a perfect, fully ordered crystal, which may really be disordered, or stable only at another pressure or temperature. The main method, r²SCAN, relaxed it at 0 K within its space group, and searched its primitive cell for a lower electronic or magnetic state. Its Fermi surface is in r²SCAN, PBEsol, LAK (the meta-GGA of Lebeda, Aschebrock and Kümmel), HSE06 and r²SCAN with spin–orbit coupling, all from that structure and any moments, with no further search. Spin–orbit coupling is left out unless it's named. The interpolated bands were cut into sheets at a row of energies, for a thermal mean at 295 K, and Chambers's formula was summed over the electrons' semiclassical orbits on them, without magnetic breakdown. Except in any section on phonons, the scattering isn't calculated. Every state is assumed to have either the same mean free path λ or the same relaxation time, whose size then cancels from the weak-field Hall coefficient.", "definitions": "The Hall tensor R is that of E = (R B) × J, and is negative for electrons. Its mean is a third of its trace. The Hall density is 1/|eR|, from that mean, and counts the carriers only for a single round pocket. ρλ is the resistivity times an equal path, and its mean is that of the mean conductivity. The Hall mobility is the size of the mean R over the mean resistivity, so in an anisotropic metal it mixes directions. It's left out where the anisotropy is extreme, or puts it above the mobility for every choice of axes. The ballistic conductance is per area of the named plane. x lies along a, y in the plane of a and b, and z at right angles to both.", "tests": "Our tests, as shares of a Hall tensor's largest component (or of 0.5e-10 m³/C, if that is more), for assumed scattering: in the main method, finer meshes and sheets moved about 4,000 metals' tensors at 0 K by a median 0.3%, about one in 100 by over 10%, and the worst by 56%. Our own sum over the triangles stands in for the orbits where the usual sheets failed, where ρλ differs over tenfold between directions, or where the tensors at 0 and 295 K lie very far apart. In PBEsol, VASP with BoltzTraP2 repeated 131 cells of up to 8 atoms within a median 2.5% for equal paths and 5% for equal times, though a tenth were over about 20% off, and the worst 73%. The finer settings moved the mean transverse magnetoresistance at 100 T nm by a median 0.3% of itself and up to 20%, where it's over 0.001%. HSE06's k-mesh is twice as coarse as the others', and neither it nor the phonons' meshes were tested.", "lab_check": "Our Hall coefficients missed their lab check, which was fixed beforehand for equal paths. In 15 nonmagnetic compounds at room temperature, two of them silicides and none an aluminide, the main method's differed from the measured ones by a median 59%, with one sign wrong, and 5 of 14 elements' signs were wrong too. For equal times the compounds' differed by 57%, with no sign wrong. With the phonons' own scattering they differed by 39%, with no sign wrong, in the 14 that gave a value. Most of the measurements are of films or were read off figures, and three doubtful ones were left out. Other studies of three of our worst misses, which we looked for only afterwards, differ from those used by up to tenfold and lie nearer to ours, so these figures may overstate our errors up to twofold.", "doubts": ["Some of these results are doubtful; see the notes after them."], "with_the_phonons'_scattering": "Its phonons weren't calculated, so its stability is unchecked too.", "Hall_coefficient_at_295_K_for_assumed_scattering_1e-10_m3_C": {"r²SCAN": {"equal_mean_free_paths": {"field along a": 11.2, "field along c": -0.192, "mean": 7.38}, "equal_relaxation_times": {"field along a": 15.0, "field along c": 3.27, "mean": 11.1}}, "PBEsol": {"equal_mean_free_paths": {"field along a": 11.2, "field along c": -1.33, "mean": 7.0}, "equal_relaxation_times": {"field along a": 14.5, "field along c": 1.56, "mean": 10.2}}, "LAK": {"equal_mean_free_paths": {"field along a": 11.2, "field along c": -0.438, "mean": 7.35}, "equal_relaxation_times": {"field along a": 14.6, "field along c": 2.72, "mean": 10.7}}, "HSE06": {"equal_mean_free_paths": {"field along a": 11.2, "field along c": -0.523, "mean": 7.31}, "equal_relaxation_times": {"field along a": 14.7, "field along c": 2.63, "mean": 10.7}}, "r²SCAN with spin–orbit coupling": {"equal_mean_free_paths": {"field along a": 11.1, "field along c": -0.123, "mean": 7.37}, "equal_relaxation_times": {"field along a": 14.6, "field along c": 2.08, "mean": 10.4}}}, "its_mean_for_equal_paths": {"sign": "All 5 methods with a value have it positive, though they share that assumption.", "range_across_methods_1e-10_m3_C": 0.38, "as_percent_of_their_mean_size": 5.2}, "from_that_mean": {"r²SCAN": {"sign": "as of holes", "Hall_density_1e22_per_cm3": 0.845, "Hall_density_per_atom": 0.227, "Hall_mobility_for_each_nm_of_path_cm2_V_s": 2.09}, "PBEsol": {"sign": "as of holes", "Hall_density_1e22_per_cm3": 0.892, "Hall_density_per_atom": 0.239, "Hall_mobility_for_each_nm_of_path_cm2_V_s": 1.95}, "LAK": {"sign": "as of holes", "Hall_density_1e22_per_cm3": 0.85, "Hall_density_per_atom": 0.228, "Hall_mobility_for_each_nm_of_path_cm2_V_s": 2.08}, "HSE06": {"sign": "as of holes", "Hall_density_1e22_per_cm3": 0.854, "Hall_density_per_atom": 0.229, "Hall_mobility_for_each_nm_of_path_cm2_V_s": 2.05}, "r²SCAN with spin–orbit coupling": {"sign": "as of holes", "Hall_density_1e22_per_cm3": 0.847, "Hall_density_per_atom": 0.227, "Hall_mobility_for_each_nm_of_path_cm2_V_s": 2.06}}, "by_band_in_r²SCAN_for_equal_paths": {"about": "The bands near the Fermi level, upwards in energy, but for those with next to no part. Two that a screw axis sticks together on a face of the zone count as one.", "bands": [{"percent_of_the_conductivity": 20.7, "part_of_the_mean_Hall_coefficient_1e-10_m3_C": 4.61}, {"percent_of_the_conductivity": 79.3, "part_of_the_mean_Hall_coefficient_1e-10_m3_C": 2.77}]}, "magnetoresistance": {"about": "The rise of the resistivity in a field, in % and to no finer than 0.001, for equal paths. It depends only on the field times the path. A mean is over fields and currents along x, y and z. These values have no lab check.", "transverse_mean": {"r²SCAN": {"100 T nm": 0.46, "1000 T nm": 23.0}, "PBEsol": {"100 T nm": 0.57, "1000 T nm": 25.0}, "LAK": {"100 T nm": 0.48, "1000 T nm": 24.0}, "HSE06": {"100 T nm": 0.48, "1000 T nm": 23.0}, "r²SCAN with spin–orbit coupling": {"100 T nm": 0.46, "1000 T nm": 24.0}}, "longitudinal_mean": {"r²SCAN": {"100 T nm": 0.28, "1000 T nm": 15.0}, "PBEsol": {"100 T nm": 0.29, "1000 T nm": 15.0}, "LAK": {"100 T nm": 0.28, "1000 T nm": 15.0}, "HSE06": {"100 T nm": 0.28, "1000 T nm": 15.0}, "r²SCAN with spin–orbit coupling": {"100 T nm": 0.27, "1000 T nm": 14.0}}, "in_r²SCAN_at_100_T_nm": {"field along x": {"current along x": 0.24, "current along y": 0.31, "current along z": 0.64}, "field along y": {"current along x": 0.31, "current along y": 0.24, "current along z": 0.64}, "field along z": {"current along x": 0.44, "current along y": 0.44, "current along z": 0.35}}}, "Fermi_surface": {"r²SCAN": {"rho_lambda_1e-16_ohm_m2": {"along a": 31.1, "along c": 49.2, "mean": 35.4}, "mean_speed_1e5_m_s": 5.89, "ballistic_conductance_1e15_S_m2": {"(0001)": 0.17, "(10-10)": 0.231, "(11-20)": 0.228, "(10-11)": 0.231}}, "PBEsol": {"rho_lambda_1e-16_ohm_m2": {"along a": 31.3, "along c": 50.3, "mean": 35.8}, "mean_speed_1e5_m_s": 5.79, "ballistic_conductance_1e15_S_m2": {"(0001)": 0.168, "(10-10)": 0.228, "(11-20)": 0.226, "(10-11)": 0.228}}, "LAK": {"rho_lambda_1e-16_ohm_m2": {"along a": 30.9, "along c": 49.7, "mean": 35.4}, "mean_speed_1e5_m_s": 6.25, "ballistic_conductance_1e15_S_m2": {"(0001)": 0.169, "(10-10)": 0.232, "(11-20)": 0.229, "(10-11)": 0.232}}, "HSE06": {"rho_lambda_1e-16_ohm_m2": {"along a": 31.1, "along c": 49.6, "mean": 35.6}, "mean_speed_1e5_m_s": 6.59, "ballistic_conductance_1e15_S_m2": {"(0001)": 0.169, "(10-10)": 0.23, "(11-20)": 0.228, "(10-11)": 0.23}}, "r²SCAN with spin–orbit coupling": {"rho_lambda_1e-16_ohm_m2": {"along a": 31.4, "along c": 50.1, "mean": 35.8}, "mean_speed_1e5_m_s": 5.74, "ballistic_conductance_1e15_S_m2": {"(0001)": 0.168, "(10-10)": 0.228, "(11-20)": 0.226, "(10-11)": 0.228}}}, "at_0_K": {"Hall_coefficient_1e-10_m3_C": {"r²SCAN": {"equal_mean_free_paths": {"field along a": 11.1, "field along c": -0.193, "mean": 7.36}, "equal_relaxation_times": {"field along a": 15.0, "field along c": 3.27, "mean": 11.1}}}, "largest_change_of_a_component_with_finer_meshes_and_sheets_in_r²SCAN": {"equal_mean_free_paths": {"1e-10_m3_C": 0.021, "percent_of_the_largest_component": 0.2}, "equal_relaxation_times": {"1e-10_m3_C": 0.036, "percent_of_the_largest_component": 0.2}}}, "copper_calculated_likewise": {"Hall_coefficient_at_295_K_1e-10_m3_C": {"with_the_phonons'_scattering": {"r²SCAN": -0.399, "PBEsol": -0.389, "RPBE": -0.477}, "equal_mean_free_paths": {"r²SCAN": -0.357, "PBEsol": -0.358, "LAK": -0.35, "HSE06": -0.375}, "equal_relaxation_times": {"r²SCAN": -0.452, "PBEsol": -0.453, "LAK": -0.444, "HSE06": -0.472}}, "transverse_magnetoresistance_at_100_T_nm_percent": {"r²SCAN": 0.027, "PBEsol": 0.027, "LAK": 0.027, "HSE06": 0.028}}, "structure_in_r²SCAN": {"conventional_cell": {"lengths_A": [5.4115, 5.4115, 22.2354], "angles_deg": [90.0, 90.0, 120.0]}, "primitive_vectors_A": [[2.7057, 1.5622, 7.4118], [-2.7057, 1.5622, 7.4118], [0.0, -3.1243, 7.4118]], "fractional_sites": [["Na", 0.0, 0.0, 0.0], ["Na", 0.1452, 0.1452, 0.1452], ["Na", 0.8548, 0.8548, 0.8548], ["Na", 0.2874, 0.2874, 0.2874], ["Na", 0.7126, 0.7126, 0.7126], ["Sn", 0.433, 0.433, 0.433], ["Sn", 0.567, 0.567, 0.567]]}, "notes_on_the_results": {"doubts": ["For a field along at least one axis, the Hall coefficient's sign depends on the scattering."]}, "run_times": ["r²SCAN relaxation of the crystal, with a search for lower electronic states, in our DFT code (7 atoms): 59 s on 32 vCPUs (AMD EPYC).", "r²SCAN Fermi sheets at 295 K, with their orbits in a magnetic field, in our DFT code (7 atoms): 30 s on 16 vCPUs (Intel Xeon).", "r²SCAN Fermi sheets at 0 K, with their orbits in a magnetic field, in our DFT code, 2 runs (7 atoms): 20 to 40 s each on 16 vCPUs (AMD EPYC, Intel Xeon).", "PBEsol Fermi sheets at 295 K, with their orbits in a magnetic field, in our DFT code (7 atoms): 23 s on 16 vCPUs (AMD EPYC).", "LAK Fermi sheets at 295 K, with their orbits in a magnetic field, in our DFT code (7 atoms): 30 s on 16 vCPUs (AMD EPYC).", "HSE06 Fermi sheets at 295 K, with their orbits in a magnetic field, in our DFT code (7 atoms): 42 s on 16 vCPUs (Intel Xeon).", "r²SCAN with spin–orbit coupling Fermi sheets at 295 K, with their orbits in a magnetic field, in our DFT code (7 atoms): 76 s on 16 vCPUs (Intel Xeon)."]}